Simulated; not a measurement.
{"formula": "PbLa3I3", "space_group": "I4_132", "property": "relaxed structure and formation energy", "method": {"name": "r²SCAN+rVV10", "program": "dft", "known_error": "On compounds with a large volume per atom in our tests, it missed measured formation enthalpies by 0.06 eV per atom and volumes by 1.7% on average. Its competing phases and elements may have used any of our builds. Put on one zero, their energies agreed within 0.13 meV per atom in nine of ten, but about one magnetic run in fifty ended in another state."}, "notes": ["A learned potential took the relaxation's first steps, and DFT finished it. No distortion of lower symmetry was looked for, except any that an order of spins or orbitals brings, so the crystal may be unstable against one.", "The values with spin–orbit coupling rest on a further run, with no atom moved. All the others leave it out.", "The hull is built from a list of measured and predicted phases of these elements, in the same method. Most of those were relaxed by a learned potential and then loosely by DFT, which in a few left the potential's cell as it was.", "Without spin–orbit coupling, which lowers free atoms of Tl, Pb, Bi and Po, the cohesive energy is too high.", "The states at the Fermi level are averaged over about 0.1 eV.", "Our list of phases has no other structure of this formula, so none was compared."], "values": {"formation_energy_eV_per_atom": -1.367, "energy_above_hull_meV_per_atom": 0, "cohesive_energy_eV_per_atom": 4.25, "band_gap_eV": 0.0, "states_at_fermi_level_per_eV_per_atom": 0.45, "unenhanced_sommerfeld_coefficient_mJ_per_K2_per_mol_of_atoms": 1.07, "density_g_per_cm3": 6.16, "volume_Å3_per_atom": 38.66, "magnetic_order": "none", "formation_energy_with_spin_orbit_eV_per_atom": -1.369, "band_gap_with_spin_orbit_eV": 0.0, "states_at_fermi_level_with_spin_orbit_per_eV_per_atom": 0.46, "dimensions_of_bonding": 3, "is_polar": false, "nearest_neighbours_Å": {"Pb–La": 3.15, "La–I": 3.33}, "neighbours": {"Pb": "6 La at 3.15 Å [octahedron]", "La": "2 Pb at 3.15 Å and 4 I (2 at 3.33 and 2 at 3.35 Å)", "I": "4 La (2 at 3.33 and 2 at 3.35 Å)"}, "lowest_mixture_of_other_formulas": [{"formula": "LaI2", "space_group": "P6_3/mmc", "share_of_atoms": 0.571, "formation_energy_eV_per_atom": -1.654, "structure_is_by_analogy": true}, {"formula": "La5Pb3I", "space_group": "P6_3/mcm", "share_of_atoms": 0.429, "formation_energy_eV_per_atom": -0.967, "structure_is_from": "the Materials Project"}], "energy_above_that_mixture_meV_per_atom": -7}, "measured": ["Measured at an unlisted temperature: a = 12.811 Å (Zeitschrift für Kristallographie - New Crystal Structures 219, 346, 2004; COD 8100231). The relaxed volume is 3.0% larger. In the measured cell, the relaxed fractional coordinates put every atom within 0.01 Å of its measured place.", "Measured: volume 37.55 Å³/atom (293 K, diffraction)."], "structure": {"cell": {"a": 12.936}, "sites": [["Pb", "8a", 0.125, 0.125, 0.125], ["La", "24g", 0.125, 0.1184, 0.3684], ["I", "24h", 0.125, 0.3832, 0.8668]], "relaxed_in": "r²SCAN+rVV10", "before_relaxation": {"source": "a measured one from the Crystallography Open Database", "space_group": "I4_132", "cell": {"a": 12.811}, "sites": [["Pb", "8a", 0.125, 0.125, 0.125], ["La", "24g", 0.125, 0.1185, 0.3685], ["I", "24h", 0.125, 0.3837, 0.8663]]}}, "notes_on_the_results": {"notes": ["Through its 4 I, La shares edges with 2 La, and corners with 8 La (La–I–La 83 to 173°). That count leaves out Pb.", "The formation energy is relative to fcc Pb, double hcp La and solid I₂.", "The LaI₂ in the mixture lies 9 meV per atom below a measured form, which is in space group I4/mmm (COD 1529708).", "The relaxed crystal is itself among the listed phases, one from the Materials Project, and the Materials Project or the COD lists a sample in its space group.", "No lower state came from starting with parallel or opposed spins."]}, "run_times": {"relaxation_and_ground_state": ["The learned potential PET-MAD, first guess at the structure, which DFT may not use (28 atoms): 12 s on 4 vCPUs (AMD EPYC).", "r²SCAN+rVV10 single point, 3 runs (spin-polarised): from 3 s (28 atoms, 2×2×2 k-mesh) to 5 s (28 atoms, 32 k-points, light settings) on one H100 GPU, summing to 12 s.", "r²SCAN+rVV10 single point, 6 runs (28 atoms, 32 k-points, light settings): from 53 s to 2.2 min (spin-polarised) on 4 vCPUs, summing to 8.9 min.", "r²SCAN+rVV10 single point, 2 runs (spin-polarised, light settings): 36 s (56 atoms, 16 k-points) and 40 s (28 atoms, 32 k-points) on 16 vCPUs (AMD EPYC).", "r²SCAN+rVV10 relaxation, 2 runs (28 atoms): 25 s (5×5×5 k-mesh, 2 steps) and 2.6 min (32 k-points, 5 steps) on 16 vCPUs.", "r²SCAN+rVV10 single point with band energies (28 atoms, 4×4×4 k-mesh, bands at 19 k-points): 52 s on 16 vCPUs (AMD EPYC).", "r²SCAN+rVV10 single point with density of states (28 atoms, 3×3×3 k-mesh, 6×6×6 k-mesh for the density of states): 24 s on 16 vCPUs (AMD EPYC).", "r²SCAN+rVV10+SOC single point with density of states (28 atoms, 3×3×3 k-mesh, 6×6×6 k-mesh for the density of states): 1.9 min on 16 vCPUs (AMD EPYC).", "Together these used 2.6 vCPU-hours and 12 s of an H100."]}}